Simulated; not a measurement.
{"formula": "SrY3Fe", "space_group": "Pm-3m", "property": "magnetic ground state among collinear orders", "method": {"name": "r²SCAN", "program": "dft", "known_error": "On metals of V to Ni other than oxides and halides in our tests, it told rightly whether a magnet has a net moment or is an antiferromagnet in 82 of 96, made strong magnets' net moments 14% too large on average, and gave moments to 13 of 22 that have no magnetic order. Its competing phases and elements may have used any of our builds. Put on one zero, their energies agreed within 0.13 meV per atom in nine of ten, but about one magnetic run in fifty ended in another state."}, "notes": ["The moments are spins alone, and a site's is that within a sphere whose radius is about 0.4 of its atom's shortest bond.", "The polarisation is averaged over about 0.1 eV.", "Moments that are too large can reverse the polarisation's sign, as they do in iron.", "r²SCAN puts the magnetic metals Cr, Fe and Co too low in energy beside many of their compounds, so one that has been made can seem unstable, most of all where that element is among its competing phases.", "In our tests r²SCAN made most magnetic metals' net moments too large, a few by over half. A weak moment can be several times too large, and even a large one may not be real."], "caution": "Some of these results are doubtful; see the notes after them.", "structure": {"cell": {"a": 5.468}, "sites": [["Sr", "1a", 0, 0, 0], ["Y", "3c", 0, 0.5, 0.5], ["Fe", "1b", 0.5, 0.5, 0.5]], "relaxed_in": "r²SCAN", "starting_structure": "a calculated one from the Alexandria database"}, "values": {"magnetic_order": "ferrimagnetic", "kind_of_order_is_decided_in_this_method": true, "net_moment_μB_per_formula_unit": 0.12, "magnetisation_T": 0.009, "site_moments_μB": {"Sr": 0.06, "Y": 0.17, "Fe": -1.63}, "spin_polarisation_at_fermi_level_percent": 32, "list_of_orders": [{"order": "parallel spins on Fe", "energy_meV_per_magnetic_atom": 0}, {"order": "spins opposed in 1/6 of the Fe–Fe pairs at 5.47 Å", "energy_meV_per_magnetic_atom": 14.6}, {"order": "spins opposed in 1/3 of the Fe–Fe pairs at 5.47 Å", "energy_meV_per_magnetic_atom": 53}, {"order": "spins opposed in 2/3 of the Fe–Fe pairs at 5.47 Å", "energy_meV_per_magnetic_atom": 64}, {"order": "spins opposed in all of the Fe–Fe pairs at 5.47 Å", "energy_meV_per_magnetic_atom": 83}]}, "ground_state": {"method": "r²SCAN", "program": "dft", "energy_above_hull_meV_per_atom": 190}, "notes_on_the_results": {"notes": ["By their coarse meshes of k-points, the list's energies can be several meV off.", "The sites' moments are largely cancelled by an opposed spin that is spread over the other atoms and between them.", "This is the lowest state found from nine collinear starts. The list's distances and energies, per Fe, are from rougher runs with fewer k-points, on the structure relaxed from parallel spins. With the two compared states relaxed and with the full k-points, the best other state whose large spins aren't parallel lies 12.6 meV per Fe higher. The best other state turns over less often than the simplest orders do, as with two layers up and two down, or unevenly, as with one spin in four. Against parallel spins, the lowest of the simplest lies at +40 meV per Fe with the full k-points. The list leaves out the state without moments, which lies at +212."]}}